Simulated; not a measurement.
{"formula": "MgTe", "space_group": "P4_2/mnm", "property": "surface energy and band edges", "of": {"face": "(1 0 0)", "termination": "Mg, with Te at 0.18 Å beneath it as cut"}, "method": {"name": "r²SCAN+rVV10 on a slab, with HSE06 for the band edges that are marked so", "program": "dft", "known_error": "In our tests on ten faces, ionisation energies were on average 0.4 eV off in HSE06 and 0.8 in r²SCAN, and up to 1.1 and 1.7 too low (MgO), and seven faces' affinities 0.3 and 0.4 eV off on average, and up to 0.9 and 1.2; the surface energy is untested."}, "notes": ["The band edges are the crystal's own, and leave out the face's states in the gap.", "The cut breaks 5.6 Mg–Te (2.81 Å) bonds per nm², for the two new faces together.", "The slab is bare and stoichiometric. A learned potential (PET-OMat) chose its cut and starting positions, from which r²SCAN+rVV10 relaxed it, with its middle held. A reconstruction may have been missed.", "The remaining notes are on the crystal's structure and ground state.", "The gap in r²SCAN+rVV10 is typically 20 to 30% too narrow, by our tests.", "With spin–orbit coupling a gap in r²SCAN+rVV10 is usually too narrow, so it needn't be nearer the real one than the gap without."], "caution": "Some of these results are doubtful; see the notes after them.", "structure": {"cell": {"a": 7.739, "c": 4.643}, "sites": [["Mg", "4f", 0.1694, 0.1694, 0], ["Te", "4g", 0.1925, 0.8075, 0]], "relaxed_in": "r²SCAN+rVV10", "starting_structure": "a calculated one from the Alexandria database", "slab": {"atoms": 24, "thickness_A": 23.2, "surface_cell": {"a": 4.64, "b": 7.74, "gamma": 90.0}}}, "values": {"surface_energy_J_per_m2": 0.34, "ionisation_energy_eV": 6.4, "electron_affinity_eV": 3.34, "ionisation_energy_hse06_eV": 6.65, "electron_affinity_hse06_eV": 3.33, "gap_at_face_eV": 2.9, "filled_surface_states_above_valence_top_eV": 0.15, "tensile_surface_stress_averaged_over_directions_N_per_m": 0.2, "outer_atoms_move_out_from_slab_middle_A": {"Mg": -0.9}}, "ground_state": {"method": "r²SCAN+rVV10", "program": "dft", "energy_above_hull_meV_per_atom": 38, "magnetic_order": "none"}, "notes_on_the_results": {"notes": ["Relaxing moves Mg atoms by up to 1.0 Å, so the values are of a face that has rearranged, and may no longer end as it was cut.", "The values leave out spin–orbit coupling, which takes the crystal's gap from 3.06 to 2.87 eV, and can move both band edges.", "The remaining notes are on the crystal's structure and ground state.", "The crystal lies 38 meV per atom above another structure of this formula, a measured one (COD 1538744) in space group P6_3mc."]}, "run_times": {"this_property": ["The learned potential PET-OMat, first guess at the structure, which DFT may not use (8 atoms): 9 s on 4 vCPUs (Intel Xeon).", "The learned potential PET-OMat, screening and relaxations of candidate slabs, 3 runs (at most 128 atoms): from 40 s (1 face) to 6.4 min (13 faces) on 16 vCPUs (AMD EPYC), summing to 8.6 min.", "r²SCAN+rVV10 relaxation in a fixed cell, 6 runs (cell with vacuum): from 12 s (24 atoms, 9 k-points, 4 steps) to 73 s (32 atoms, 8 k-points, 9 steps) on 16 vCPUs (Intel Xeon), summing to 3.1 min.", "r²SCAN+rVV10 single point, 8 runs: from 7 s (8 atoms, 54 k-points) to 42 s (24 atoms, 6 k-points, cell with vacuum) on 4 vCPUs (Intel Xeon), summing to 2.7 min.", "r²SCAN+rVV10 single point, 4 runs (cell with vacuum): from 7 s (24 atoms, 15 k-points) to 27 s (32 atoms, 10 k-points) on 16 vCPUs (Intel Xeon), summing to 77 s.", "r²SCAN+rVV10 single point with band energies, 3 runs (cell with vacuum): from 30 s (24 atoms, 15 k-points, bands at 22 k-points) to 55 s (32 atoms, 10 k-points, bands at 18 k-points) on 16 vCPUs (Intel Xeon), summing to 2.0 min.", "r²SCAN+rVV10 single point with band energies, 2 runs (8 atoms, bands at 1 k-point): 6 s (16 k-points) and 6 s (45 k-points) on 4 vCPUs (Intel Xeon).", "HSE06 single point with band energies (8 atoms, 16 k-points, bands at 2 k-points): 11 s on 16 vCPUs (AMD EPYC).", "HSE06 single point, 3 runs (cell with vacuum): from 14 s (16 atoms, 6 k-points) to 59 s (24 atoms, 4 k-points) on 16 vCPUs, summing to 2.1 min.", "Together these used 4.8 vCPU-hours.", "These runs were for 3 cuts of its faces together."]}}